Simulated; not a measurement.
{"formula": "IrZn3", "space_group": "P6_3/mmc", "property": "orbital make-up of the electronic states", "method": {"name": "r²SCAN, with Löwdin's projections of the states", "program": "our DFT code", "known_error": "In our tests on 61 crystals, our DFT code and VASP agreed within 0.05 eV on a centre and 1 point on a share nine times in ten, but another choice of orbitals often changes a share by 10 to 60% of itself, and typically moves a centre by 0.1 eV, or by 0.3 for an early metal's d and 0.7 for a metal's p."}, "notes": ["Our DFT code projects the states on free atoms' orbitals, made orthogonal by Löwdin's method, and our own script averages over energy, so counts and shares are approximate.", "A shell's centre is the mean energy of the middle 80% of its filled states, over all its element's atoms, and its marks are the means around their 10% and 90% points. Its count includes its share of the bonds, so a formally empty shell has one too.", "In our tests against measurement (in arXiv:1505.05245 and arXiv:2007.11150), r²SCAN put the d states of Zn and Cd 1.6 to 3.2 eV too high.", "Energies are from the Fermi level, and states are counted down to −12 eV, or −17 for Zn 3d. A shell may have gaps between its marks, so its centre is a mean and needn't be a level. Weight in a distant band can pull a mark far out, and the centre too.", "Densities of states are of both spins, and are converged to about 5%, except beside narrow peaks and in dips. Those at the Fermi level are averaged over about 0.1 eV, so beside a steep edge they take in its tail.", "These states are calculated without spin–orbit coupling, which would split Ir 5d."], "caution": "Some of these results are doubtful; see the notes after them.", "structure": {"cell": {"a": 5.37, "c": 4.361}, "sites": [["Ir", "2c", "1/3", "2/3", 0.25], ["Zn", "6h", 0.8311, 0.6622, 0.25]], "relaxed_in": "r²SCAN", "starting_structure": "a calculated one from the Open Quantum Materials Database"}, "values": {"filled_shells": {"Ir 5d": {"electrons_per_atom": 8.7, "centre_eV": -2.72, "lower_mark_eV": -5.7, "upper_mark_eV": -1.1}, "Zn 3d": {"electrons_per_atom": 10.0, "centre_eV": -7.74, "lower_mark_eV": -8.4, "upper_mark_eV": -7.0}}, "states_at_the_fermi_level_per_eV_per_atom": 0.34, "mean_states_per_eV_per_atom_in_ranges_from_the_fermi_level": {"−1.5 to 0 eV": 0.43, "−0.3 to 0 eV": 0.34, "0 to 0.3 eV": 0.33, "0 to 1.5 eV": 0.31}, "shares_at_the_fermi_level_percent": {"Ir 5d": 39, "Zn 3d": 3, "the rest": 58}, "states_at_the_fermi_level_per_eV_per_atom_of_its_element": {"Ir 5d": 0.53, "Zn 3d": 0.012}}, "ground_state": {"method": "r²SCAN", "program": "our DFT code", "energy_above_hull_meV_per_atom": 42, "magnetic_order": "none"}, "notes_on_the_results": {"notes": ["Within 1.5 eV of the Fermi level the density of states, per eV and atom and averaged over about 0.1 eV, is highest (0.92) at −1.45 eV. It stays above half of that from −1.63 to −1.18 eV, which reaches beyond those 1.5 eV. Within 1.5 eV of the Fermi level it is lowest (0.23) at the upper end of that range.", "The rest of the states lies in shells that aren't named, such as most elements' outer s, or in no orbital, as between the atoms. At the Fermi level it is so large that the named shells are a poor description. Most metals' empty p shells aren't projected on, so their neighbours' counts and shares take in part of that weight.", "The remaining notes are on the crystal's structure and ground state.", "Another structure of this formula, one from OQMD in space group Pmmn, lies 33 meV per atom below the crystal."]}, "run_times": {"this_property": ["Our DFT code, r²SCAN single point with density of states (8 atoms, 8×8×8 k-mesh, 2,940-point k-mesh for the density of states): 40 s on 4 vCPUs (Intel Xeon)."]}}